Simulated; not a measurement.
{"material": "amorphous SiO₂/largely crystalline HfO₂ with an oxide layer of 50% Be and 50% Cs", "family": "dipole layers between amorphous silica and largely crystalline hafnia", "design": {"dopant": "Cs", "codopant": "Be", "share": 50}, "added_cations_1e14_per_cm2": {"Be": 3.63, "Cs": 3.63}, "method": "Learned potentials made this structure. NEP89 quenched the two films, and PET-MAD relaxed them, and then, with every mass set to 25 u, melted the middle of the stack at 5000 K, held it at 3200 K for 4.5 ps, cooled it to 1400 K in 9 ps and then to 100 K, and relaxed it. r²SCAN at 500 eV (PAW, Γ point, dipole correction) then relaxed it for up to 12 steps, towards 0.12 eV/Å. Atoms tagged 0 stayed where the potentials put them, and those tagged 2 moved as one body. The undoped stacks' and crystalline oxides' values were calculated beforehand in the DFT code, with the same PAW files. A threshold shift is the vacuum step of a blank, which is the same stack with a layer of HfO₂, less this stack's.", "check_against_measurements": "This method missed its check: for six elements, differences between mean shifts were 0.32 V off, where 0.25 was allowed and predicting no change gives 0.44. That supports a large change's direction, and not its size. The other quantities are unchecked. No measured shift was compared for Be. No measured shift was compared for Cs.", "limits": "There is no silicon channel, gate metal or fixed charge, and the layer was put at the interface by hand. The potentials have no explicit long-range electrostatics. PET-MAD's energies favour large dipoles more than r²SCAN's do, so it probably exaggerates differences between layers. The slab's free faces can set its gap. The melt's height is fixed by an assumed volume for each oxide, which the added thickness mostly repeats.", "note": "This is one small glass. Its step scatters from glass to glass by 0.6 to 1.2 V, depending on the layer, so only the mean of many is a prediction. A state's shares are as the DFT code divides it among the atoms, and another division would give other shares.", "zero_of_the_shifts": "The blank only adds HfO₂ to HfO₂, which should shift nothing, yet its vacuum step lies 0.26 ± 0.05 V from that of the stack with no layer, for an unknown cause. So the zero of these shifts is unsure by about that much, and those from the blank were mostly more negative than the measured ones.", "threshold_shift_of_all_cells_V": {"mean": -1.373, "standard_error": 0.101, "cells": 124, "mean_from_the_stack_with_no_layer": -1.105}, "r2SCAN": {"vacuum_step_hafnia_less_silica_eV": -1.036, "slab_gap_eV": 3.662, "highest_filled_state_shares": {"O": 0.92, "Si": 0.03, "Hf": 0.01, "Cs": 0.04, "Be": 0.0}, "lowest_empty_state_shares": {"O": 0.41, "Si": 0.0, "Hf": 0.57, "Cs": 0.01, "Be": 0.0}, "threshold_shift_V": -0.333, "largest_force_left_eV_per_angstrom": 0.987, "dopants": {"Be": {"effective_coordination_number": 3.34, "oxygen_bond_angstrom": 1.604, "share_of_its_oxygens_on_Si": 0.43, "share_of_its_oxygens_on_Hf": 0.64}, "Cs": {"effective_coordination_number": 6.78, "oxygen_bond_angstrom": 3.078, "share_of_its_oxygens_on_Si": 0.62, "share_of_its_oxygens_on_Hf": 0.5}}, "Si_O_Si_bridges": 43, "oxygens_on_one_Si": 10, "O_O_bonds": 0}, "structure_from_the_learned_potentials": {"cell_angstrom": [10.5, 10.5, 29.0], "elements": "O O Si O O O O Si Si O O Si O O O Si O O Si Si Si O O Si O O O Si O O Si Si O O O O O Si Si O O O Si Si O O Si O O Si O O O O O O O O O Si O Si Si O O O O Si Si O O Si Hf O O O Hf Hf O O O Hf O Hf O Hf Hf O O Hf Hf O O O O Hf O O O O Hf Hf O Hf Hf O O O O O O O O O Hf Hf Hf Hf O O O O O Hf O O Hf O O O O Hf O O O Hf Hf O O O Hf O O O O O O Cs Be Cs Be Cs Be O Be Cs O O", "tags": "10001011101011000110110111110011001110110101000100010101111001010000100011221212111121222222212221121212211211221112122212211111111212221122122111111111111111", "positions_angstrom": [[9.554, 2.725, 10.636], [0.514, 7.755, 8.153], [7.578, 5.099, 6.192], [5.448, 2.96, 7.546], [10.162, 0.28, 11.252], [6.96, 9.418, 5.974], [10.295, 1.212, 14.005], [8.061, 2.707, 11.357], [2.576, 0.589, 9.546], [1.35, 4.02, 5.607], [1.402, 9.756, 13.23], [0.034, 3.964, 6.592], [1.267, 1.595, 9.576], [6.114, 7.864, 12.06], [3.249, 5.728, 5.838], [6.077, 6.374, 8.445], [7.47, 6.648, 5.618], [9.734, 6.06, 9.755], [10.242, 1.387, 10.055], [3.808, 7.034, 6.602], [5.78, 4.64, 10.755], [7.247, 3.966, 10.819], [5.039, 7.69, 5.773], [8.998, 2.089, 14.374], [0.544, 6.107, 12.022], [7.93, 9.558, 10.404], [6.345, 10.179, 13.275], [4.151, 5.167, 13.332], [6.71, 7.757, 7.878], [0.316, 5.029, 7.783], [6.774, 0.126, 9.945], [2.538, 9.457, 12.152], [4.504, 6.445, 7.976], [2.979, 3.756, 7.679], [8.308, 2.658, 12.958], [2.706, 0.203, 11.101], [8.404, 6.367, 12.191], [4.164, 3.02, 8.503], [9.658, 6.62, 11.27], [7.245, 1.462, 10.732], [4.05, 3.232, 5.355], [1.869, 6.065, 9.762], [5.555, 2.891, 5.94], [9.149, 9.491, 11.44], [9.461, 0.794, 8.786], [3.743, 1.508, 8.911], [9.966, 0.881, 7.256], [5.449, 10.06, 10.697], [0.534, 10.145, 6.944], [2.902, 4.169, 6.087], [2.411, 9.718, 8.683], [6.022, 6.057, 10.003], [6.595, 4.036, 5.427], [5.413, 4.87, 12.307], [0.008, 2.388, 6.98], [9.525, 3.312, 15.292], [0.295, 6.898, 17.813], [3.065, 5.774, 12.232], [2.262, 8.107, 11.307], [0.559, 6.25, 8.794], [9.084, 4.483, 6.026], [5.504, 9.32, 12.198], [1.488, 8.949, 7.597], [4.659, 3.783, 9.888], [8.576, 0.774, 6.446], [6.12, 1.372, 5.764], [6.996, 5.216, 7.727], [7.029, 0.372, 6.7], [1.988, 6.528, 11.339], [2.605, 8.134, 6.711], [6.599, 0.377, 8.325], [6.583, 7.89, 6.254], [1.766, 2.211, 18.369], [3.112, 0.785, 17.817], [6.505, 5.604, 23.637], [1.586, 0.356, 21.831], [4.51, 3.996, 19.508], [2.697, 9.103, 22.113], [9.982, 8.199, 11.066], [9.362, 3.854, 21.633], [7.892, 0.381, 18.25], [1.782, 5.609, 18.344], [8.196, 2.281, 20.03], [9.647, 3.965, 19.552], [4.062, 2.106, 23.601], [7.662, 9.665, 14.721], [0.11, 0.353, 23.218], [4.116, 0.357, 21.637], [9.311, 2.106, 23.592], [2.7, 2.106, 22.122], [7.946, 5.603, 22.109], [9.309, 5.609, 23.588], [6.506, 9.099, 23.638], [2.929, 2.065, 20.044], [1.253, 2.104, 23.645], [5.361, 0.35, 23.222], [4.113, 3.853, 21.638], [8.54, 8.937, 16.393], [7.895, 1.139, 15.131], [6.832, 3.852, 21.83], [4.221, 7.456, 19.458], [5.36, 7.351, 23.216], [0.088, 9.208, 19.562], [5.36, 3.852, 23.223], [7.948, 2.103, 22.115], [8.22, 5.571, 19.693], [2.99, 5.638, 20.015], [1.583, 3.854, 21.832], [5.479, 5.872, 19.7], [5.335, 9.188, 18.857], [9.36, 7.353, 21.626], [6.833, 0.352, 21.828], [0.385, 5.527, 19.9], [7.281, 7.42, 14.353], [7.13, 2.278, 18.407], [0.108, 3.854, 23.221], [7.198, 8.937, 17.885], [2.696, 5.606, 22.115], [1.252, 5.606, 23.639], [9.364, 0.358, 21.63], [5.958, 9.128, 15.979], [4.111, 7.351, 21.631], [6.505, 2.1, 23.642], [4.079, 0.292, 19.462], [8.696, 3.397, 17.789], [0.281, 2.243, 19.836], [9.752, 0.471, 19.325], [6.183, 4.095, 18.271], [3.088, 3.891, 18.093], [3.233, 6.965, 17.813], [5.391, 1.924, 19.353], [0.108, 7.353, 23.213], [8.079, 8.493, 19.604], [1.579, 7.354, 21.821], [4.063, 9.102, 23.588], [7.946, 9.103, 22.107], [5.846, 7.188, 15.651], [3.029, 9.093, 20.023], [6.83, 7.353, 21.82], [1.254, 9.101, 23.638], [9.812, 7.369, 19.52], [9.312, 9.104, 23.583], [4.061, 5.606, 23.593], [0.581, 3.92, 17.652], [9.072, 9.546, 13.091], [4.583, 6.305, 14.436], [0.308, 0.946, 17.721], [1.563, 3.022, 12.473], [0.035, 10.434, 13.279], [9.946, 6.254, 14.914], [7.182, 7.097, 12.773], [1.556, 9.201, 16.408], [9.831, 3.413, 16.773], [3.991, 9.33, 12.842], [6.753, 5.608, 18.762], [4.598, 1.492, 15.041], [6.656, 6.831, 17.484], [3.61, 3.877, 14.03]]}, "structure_after_r2SCAN": {"cell_angstrom": [10.5, 10.5, 29.0], "elements": "O O Si O O O O Si Si O O Si O O O Si O O Si Si Si O O Si O O O Si O O Si Si O O O O O Si Si O O O Si Si O O Si O O Si O O O O O O O O O Si O Si Si O O O O Si Si O O Si Hf O O O Hf Hf O O O Hf O Hf O Hf Hf O O Hf Hf O O O O Hf O O O O Hf Hf O Hf Hf O O O O O O O O O Hf Hf Hf Hf O O O O O Hf O O Hf O O O O Hf O O O Hf Hf O O O Hf O O O O O O Cs Be Cs Be Cs Be O Be Cs O O", "tags": "10001011101011000110110111110011001110110101000100010101111001010000100011221212111121222222212221121212211211221112122212211111111212221122122111111111111111", "positions_angstrom": [[9.568, 2.755, 10.589], [0.514, 7.755, 8.153], [7.578, 5.099, 6.192], [5.448, 2.96, 7.546], [10.155, 0.279, 11.203], [6.96, 9.418, 5.974], [9.986, 0.92, 13.965], [8.066, 2.74, 11.286], [2.573, 0.604, 9.525], [1.35, 4.02, 5.607], [1.387, 9.765, 13.091], [0.034, 3.964, 6.592], [1.271, 1.614, 9.542], [6.11, 7.935, 11.996], [3.249, 5.728, 5.838], [6.077, 6.374, 8.445], [7.47, 6.648, 5.618], [9.758, 5.977, 9.766], [10.254, 1.413, 10.03], [3.808, 7.034, 6.602], [5.755, 4.643, 10.754], [7.233, 3.986, 10.759], [5.039, 7.69, 5.773], [9.021, 2.189, 14.291], [0.599, 6.246, 12.009], [7.913, 9.538, 10.268], [6.453, 10.342, 13.075], [4.176, 5.336, 13.332], [6.71, 7.757, 7.878], [0.316, 5.029, 7.783], [6.768, 0.145, 9.917], [2.59, 9.508, 12.085], [4.504, 6.445, 7.976], [2.979, 3.756, 7.679], [8.308, 2.719, 12.883], [2.742, 0.283, 11.083], [8.425, 6.525, 12.148], [4.164, 3.02, 8.503], [9.699, 6.669, 11.228], [7.276, 1.466, 10.696], [4.05, 3.232, 5.355], [1.885, 6.094, 9.735], [5.555, 2.891, 5.94], [9.168, 9.44, 11.235], [9.461, 0.794, 8.786], [3.743, 1.508, 8.911], [9.966, 0.881, 7.256], [5.422, 10.109, 10.634], [0.534, 10.145, 6.944], [2.902, 4.169, 6.087], [2.411, 9.718, 8.683], [5.993, 6.062, 10.006], [6.595, 4.036, 5.427], [5.366, 4.753, 12.314], [0.008, 2.388, 6.98], [9.994, 3.346, 14.9], [1.004, 7.464, 17.266], [3.152, 5.922, 12.17], [2.351, 8.189, 11.195], [0.559, 6.25, 8.794], [9.084, 4.483, 6.026], [5.532, 9.398, 12.136], [1.488, 8.949, 7.597], [4.642, 3.782, 9.882], [8.576, 0.774, 6.446], [6.12, 1.372, 5.764], [6.996, 5.216, 7.727], [7.029, 0.372, 6.7], [2.041, 6.616, 11.286], [2.605, 8.134, 6.711], [6.599, 0.377, 8.325], [6.583, 7.89, 6.254], [2.373, 2.764, 17.809], [3.521, 1.195, 17.3], [7.105, 6.079, 23.047], [2.186, 0.831, 21.241], [5.128, 4.321, 18.942], [3.297, 9.578, 21.523], [10.044, 8.207, 10.785], [9.963, 4.33, 21.043], [8.499, 0.784, 17.84], [2.403, 6.09, 17.73], [8.772, 2.743, 19.397], [10.222, 4.479, 18.97], [4.663, 2.581, 23.012], [7.828, 9.908, 14.506], [0.711, 0.828, 22.629], [4.716, 0.832, 21.047], [9.912, 2.581, 23.003], [3.3, 2.581, 21.532], [8.547, 6.078, 21.52], [9.91, 6.084, 22.999], [7.106, 9.574, 23.048], [3.603, 2.608, 19.464], [1.854, 2.579, 23.056], [5.962, 0.826, 22.632], [4.714, 4.328, 21.048], [8.964, 9.25, 16.018], [7.792, 1.595, 15.264], [7.432, 4.327, 21.241], [4.96, 7.834, 18.947], [5.96, 7.826, 22.626], [0.678, 9.82, 18.881], [5.961, 4.327, 22.633], [8.549, 2.578, 21.525], [8.797, 6.041, 19.154], [3.554, 6.198, 19.389], [2.183, 4.329, 21.242], [6.058, 6.17, 19.385], [5.956, 9.696, 18.586], [9.961, 7.828, 21.036], [7.433, 0.828, 21.238], [0.986, 6.048, 19.299], [7.296, 7.771, 14.296], [7.732, 2.686, 17.659], [0.708, 4.329, 22.631], [7.713, 9.404, 17.571], [3.297, 6.081, 21.526], [1.853, 6.082, 23.05], [9.965, 0.833, 21.041], [6.25, 9.559, 15.855], [4.711, 7.826, 21.042], [7.106, 2.575, 23.052], [4.598, 0.716, 18.908], [9.277, 3.92, 17.238], [0.944, 2.742, 19.321], [10.303, 1.081, 18.808], [6.795, 4.55, 17.758], [3.716, 4.36, 17.513], [4.106, 7.399, 17.116], [5.987, 2.296, 18.598], [0.708, 7.828, 22.623], [8.72, 8.952, 19.197], [2.18, 7.829, 21.231], [4.663, 9.577, 22.998], [8.547, 9.578, 21.518], [5.78, 7.601, 15.654], [3.604, 9.481, 19.426], [7.431, 7.828, 21.23], [1.855, 9.576, 23.048], [10.505, 7.932, 18.988], [9.912, 9.58, 22.993], [4.661, 6.082, 23.003], [1.178, 4.438, 17.154], [9.08, 9.374, 12.856], [4.8, 6.491, 14.304], [0.635, 1.845, 17.016], [1.449, 3.166, 12.596], [-0.036, 10.327, 13.032], [9.862, 6.395, 14.957], [7.232, 7.301, 12.778], [1.834, 9.786, 15.953], [10.484, 3.334, 16.382], [4.029, 9.431, 12.831], [7.301, 6.019, 18.385], [4.844, 1.822, 14.567], [6.939, 7.345, 17.317], [3.441, 4.194, 14.135]]}, "run_times": ["melt and quench of 2 cells with the learned potential PET-MAD, 64 runs (158 atoms): 2,095 to 4,221 s each on 4 vCPUs (AMD EPYC, Intel Xeon).", "r²SCAN relaxation, 125 runs (158 atoms): 93 to 1,151 s each on 16 vCPUs (AMD EPYC, Intel Xeon).", "HSE06 single point, 4 runs (158 atoms): 336 to 896 s each on 16 vCPUs (AMD EPYC, Intel Xeon)."]}